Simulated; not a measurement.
{"formula": "CoGaGe", "space_group": "F-43m", "property": "orbital make-up of the electronic states", "method": {"name": "r²SCAN, with Löwdin's projections of the states", "program": "our DFT code", "known_error": "In our tests on 61 crystals, our DFT code and VASP agreed within 0.05 eV on a centre and 1 point on a share nine times in ten, but another choice of orbitals often changes a share by 10 to 60% of itself, and typically moves a centre by 0.1 eV, or by 0.3 for an early metal's d and 0.7 for a metal's p."}, "notes": ["Our DFT code projects the states on free atoms' orbitals, made orthogonal by Löwdin's method, and our own script averages over energy, so counts and shares are approximate.", "A shell's centre is the mean energy of the middle 80% of its filled states, over all its element's atoms, and its marks are the means around their 10% and 90% points. Its count includes its share of the bonds, so a formally empty shell has one too.", "Energies are from the Fermi level, and states are counted down to −12 eV, or −17 for Ga 4s, Ga 4p, Ge 4s and Ge 4p. A shell may have gaps between its marks, so its centre is a mean and needn't be a level. Weight in a distant band can pull a mark far out, and the centre too.", "Densities of states are of both spins, and are converged to about 5%, except beside narrow peaks and in dips. Those at the Fermi level are averaged over about 0.1 eV, so beside a steep edge they take in its tail.", "The rest of the states lies in shells that aren't named, such as most elements' outer s, or in no orbital, as between the atoms. Most metals' empty p shells aren't projected on, so their neighbours' counts and shares take in part of that weight.", "The remaining notes are on the crystal's structure and ground state.", "r²SCAN puts the magnetic metals Cr, Fe and Co too low in energy beside many of their compounds, so one that has been made can seem unstable, most of all where that element is among its competing phases."], "caution": "The crystal's structure or ground state is in some doubt; see the notes after the results.", "structure": {"cell": {"a": 5.586}, "sites": [["Co", "4a", 0, 0, 0], ["Ga", "4c", 0.25, 0.25, 0.25], ["Ge", "4d", 0.75, 0.75, 0.75]], "relaxed_in": "r²SCAN", "starting_structure": "a calculated one from the Alexandria database"}, "values": {"filled_shells": {"Co 3d": {"electrons_per_atom": 8.1, "centre_eV": -1.6, "lower_mark_eV": -3.6, "upper_mark_eV": -0.5}, "Ga 4s": {"electrons_per_atom": 1.1, "centre_eV": -6.77, "lower_mark_eV": -10.7, "upper_mark_eV": -2.8}, "Ga 4p": {"electrons_per_atom": 2.0, "centre_eV": -4.39, "lower_mark_eV": -10.3, "upper_mark_eV": -0.8}, "Ge 4s": {"electrons_per_atom": 1.3, "centre_eV": -8.98, "lower_mark_eV": -11.5, "upper_mark_eV": -4.6}, "Ge 4p": {"electrons_per_atom": 2.7, "centre_eV": -3.95, "lower_mark_eV": -7.8, "upper_mark_eV": -1.1}}, "states_at_the_fermi_level_per_eV_per_atom": 0.61, "mean_states_per_eV_per_atom_in_ranges_from_the_fermi_level": {"−1.5 to 0 eV": 1.29, "−0.3 to 0 eV": 0.72, "0 to 0.3 eV": 0.55, "0 to 1.5 eV": 0.35}, "shares_at_the_fermi_level_percent": {"Co 3d": 56, "Ge 4p": 20, "Ga 4p": 16, "Ga 4s": 2, "Ge 4s": 2, "the rest": 5}, "states_at_the_fermi_level_per_eV_per_atom_of_its_element": {"Co 3d": 1.03, "Ga 4s": 0.037, "Ga 4p": 0.29, "Ge 4s": 0.035, "Ge 4p": 0.36}}, "ground_state": {"method": "r²SCAN", "program": "our DFT code", "energy_above_hull_meV_per_atom": 77, "magnetic_order": "none"}, "notes_on_the_results": {"notes": ["Within 1.5 eV of the Fermi level the density of states, per eV and atom and averaged over about 0.1 eV, is highest (3.08) at −1.20 eV. It stays above half of that from −1.43 to −1.02 eV. Within 1.5 eV of the Fermi level it is lowest (0.16) at +1.45 eV.", "The remaining notes are on the crystal's structure and ground state.", "Another structure of this formula, one built by analogy with a form of NaCoGe, in space group P4/nmm, lies 77 meV per atom below the crystal."]}, "run_times": {"this_property": ["Our DFT code, r²SCAN single point with density of states (3 atoms, 11×11×11 k-mesh, 20×20×20 k-mesh for the density of states): 13 s on 4 vCPUs (AMD EPYC)."]}}